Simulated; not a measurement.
{"formula": "CsGeBr3", "space_group": "R3m", "property": "spontaneous polarisation and its reversal", "method": {"name": "r²SCAN+rVV10, by the Berry phase along a path from a relaxed non-polar structure, at 0 K", "program": "The DFT code, with our own scripts for that structure, the path, the branch and the barrier", "known_error": "In our tests on 22 ferroelectric phases, the polarisation at 0 K was typically 28% from the one measured at finite temperature and usually too high, by half or more in all five with barriers under 5 meV per atom. At worst it was 6.6 times the measured one in SrBi₂Ta₂O₉ and 3.5 times in Sn₂P₂S₆, or 1.9 and 2.3 times other published values, which we took up only after seeing those misses. No measurement tests the barrier or the field."}, "notes": ["The polarisation is the change from the reference, a non-polar structure halfway to the reversed crystal, on the one branch that the Berry phase follows over 5 points of a path from there to the crystal, which are interpolated and not relaxed. It is the charge that this route carries, and one that moves other atoms, or turns whole molecules, can give another size or the opposite sign.", "The reference was relaxed with its symmetry held, and is given with its own axes, origin and order of sites.", "The shifts of the crystal's sites run from the reference to the crystal, and are measured from the mean of the Br atoms.", "The reference is the top of the path. Another route could be easier.", "The ideal field comes from the path's steepest slope of the energy against the polarisation, with the whole crystal turning over at once. Real crystals switch at far lower fields, by moving the walls between domains, if they don't break down first.", "References were sought only in the crystal's primitive cell. An antipolar order that needs a larger cell wasn't tried, and could lie far lower, even below the crystal.", "The remaining notes are on the crystal's structure and ground state.", "The gap of a halide in r²SCAN+rVV10 is typically 25 to 35% too narrow, by our tests."], "caution": "Some of these results are doubtful; see the notes after them.", "structure": {"cell": {"a": 7.827, "c": 9.849}, "sites": [["Cs", "3a", 0, 0, 0], ["Ge", "3a", 0, 0, 0.4767], ["Br", "9b", 0.1606, 0.8394, 0.3423]], "relaxed_in": "r²SCAN+rVV10", "starting_structure": "a calculated one from the Materials Project"}, "values": {"spontaneous_polarisation_μC_per_cm2": 19.5, "switching_barrier_upper_bound_meV_per_atom": 9.7, "polar_well_depth_upper_bound_meV_per_atom": 9.7, "ideal_switching_field_upper_bound_MV_per_cm": 3.8, "its_components_along_the_axes_μC_per_cm2": {"c": -19.5}, "quanta_between_branches_μC_per_cm2": {"c": 90.6}, "shifts_along_the_polarisation_Å": {"Cs": 0.09, "Ge": 0.32, "Br": 0.0}, "reference_band_gap_eV": 0.55, "reference_energy_above_the_crystal_meV_per_atom": 9.7, "reference_structure": {"space_group": "Pm-3m", "cell": {"a": 5.491}, "sites": [["Cs", "1a", 0, 0, 0], ["Ge", "1b", 0.5, 0.5, 0.5], ["Br", "3c", 0, 0.5, 0.5]]}}, "ground_state": {"method": "r²SCAN+rVV10", "program": "dft", "energy_above_hull_meV_per_atom": 0, "magnetic_order": "none"}, "notes_on_the_results": {"notes": ["Those differ slightly, which adds to the error of any difference between the runs, and can by itself fail a check.", "The path has a gap at every point that was calculated."]}, "run_times": {"this_property": ["r²SCAN+rVV10 relaxation, 3 runs (5 atoms): from 8 s (108 k-points, 4 steps) to 12 s (256 k-points, 4 steps) on 4 vCPUs (AMD EPYC), summing to 31 s.", "r²SCAN+rVV10 single point with band energies, 2 runs (5 atoms, 128 k-points): 6 s (bands at 3 k-points) and 10 s (bands at 100 k-points) on 4 vCPUs (AMD EPYC).", "r²SCAN+rVV10 single point with Berry-phase polarisation (5 atoms, 9×9×9 k-mesh): 31 s on 4 vCPUs (AMD EPYC).", "r²SCAN+rVV10 single point with Berry-phase polarisation, 4 runs (5 atoms, 9×9×9 k-mesh): 14 to 19 s each on 4 vCPUs (AMD EPYC), summing to 69 s.", "Together these used 9.8 vCPU-minutes."]}}